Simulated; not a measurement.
{"formula": "Sr2CuAu6Sn", "space_group": "C2/m", "property": "Bader charges", "method": {"name": "r²SCAN, with Bader's analysis of the density", "program": "our DFT code", "known_error": "In our tests on over 100 crystals, our DFT code's and VASP's mean charges of an element differed by 0.01 e in the median, and by about 0.3 e at most, in perchlorates, where our DFT code's match a calculation with all the electrons."}, "notes": ["Sites are numbered by element in the order of the structure's list, and are given only where an element's atoms differ by 0.05 e or more.", "A Bader charge is not an oxidation state: in a salt it's usually smaller, and in an alloy it also counts how the atoms share the space.", "Our own script averages the atoms' charges, and gives any maximum of the density on a bond between two like atoms of a non-metal or metalloid to those atoms.", "Electrons between the atoms, as in an electride, count as an atom's unless the density has a maximum there.", "The values leave out spin–orbit coupling."], "structure": {"cell": {"a": 13.107, "b": 5.589, "c": 9.019, "beta": 133.87}, "sites": [["Sr", "4i", 0.2535, 0, 0.7938], ["Cu", "2a", 0, 0, 0], ["Au", "4i", 0.242, 0, 0.3836], ["Au", "8j", 0.0002, 0.2473, 0.7604], ["Sn", "2d", 0, 0.5, 0.5]], "relaxed_in": "r²SCAN", "starting_structure": "a calculated one from the Alexandria database"}, "values": {"mean_charges_e": {"Sr": 1.51, "Cu": 0.22, "Au": -0.61, "Sn": 0.44}, "charges_of_unlike_sites_e": {"Au1": -0.57, "Au2": -0.63}, "mean_basin_volumes_Å3": {"Sr": 20.0, "Cu": 14.4, "Au": 26.7, "Sn": 23.3}}, "ground_state": {"method": "r²SCAN", "program": "our DFT code", "energy_above_hull_meV_per_atom": 89, "magnetic_order": "none"}, "run_times": {"this_property": ["Our DFT code, r²SCAN single point with Bader charges (10 atoms, 360 k-points): 19 s on 16 vCPUs (AMD EPYC)."]}}